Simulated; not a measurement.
{"property": "migration barrier, by several methods", "host": "Al2O3", "host_structure": "θ-phase", "defect": "interstitial Ni", "charge": 0, "unpaired_electrons": 0, "definition": "The highest point of the lowest path that was found on which the guest can travel without end in at least one direction, counted from the defect's lowest form (a form is a relaxed local minimum), at a fixed charge and spin. As for diffusion in equilibrium, the path needn't pass through that form, though a guest that starts there has to get out of it first. The guest may take a host atom's site while that atom stays beside it (within 3.3 Å for the lowest form, unless the path has a lower one, and about 4.7 Å on the way, or 0.3 Å more in the larger cell). It leaves out the energy to form the defect, and any trapping at others. That path is r²SCAN's, for travel along [0 1 0]. A rough first look in r²SCAN tried the charges +2, +1 and 0. This one was taken as the lowest of those over part of the gap. It needn't be the stable one at a given Fermi level.", "in_every_method": "The structures are r²SCAN's, in fixed supercells on the host's r²SCAN lattice, and the other methods' values are at those. A method shares the doubts of those that it builds on. There is no zero-point, thermal or spin–orbit term, and the two functionals have no added dispersion term. The values are for supercells with no spin polarisation, and a state with opposite moments on two parts of the defect can be lower.", "check_against_measurements": "The only measured barriers of interstitials in oxides were of H, Li and He in TiO₂, SnO₂ and In₂O₃. The methods agreed far better with each other than with those. The search can miss a lower form or path, which no later method would mend, and a measured barrier can include trapping or be along a harder direction.", "methods": [{"method": "r²SCAN", "program": "dft", "how": "Plane-wave PAW DFT, on the host's r²SCAN lattice, with the supercell fixed and all atoms free. Forms were relaxed from many starts and joined by climbing-image elastic bands, in r²SCAN at 420 eV, in 100 sites with one mean-value k-point. The search then went on from its low forms and hops in 240 sites with the Γ point. In all it took 90 relaxations and 44 bands in r²SCAN. r²SCAN's barrier is from single points on the deciding structures, at 520 eV with one mean-value k-point. Those runs were made earlier, and aren't among the times below.", "known_error": "It missed 5 measured barriers in oxides by 0.42 eV on average (at worst 1.16 too low).", "barrier_eV": 0.44}, {"method": "HSE06", "program": "dft", "how": "r²SCAN's value, plus the change from r²SCAN to HSE06 in self-consistent single points, in 100 sites at 520 eV with one mean-value k-point.", "known_error": "It missed 5 measured barriers in oxides by 0.44 eV on average (at worst 1.17 too low).", "barrier_eV": 0.49}, {"method": "RPA+ on r²SCAN's orbitals", "program": "dft", "how": "r²SCAN's value, plus the change from r²SCAN to exact exchange with random-phase correlation and a local short-range correction, evaluated once on r²SCAN's orbitals. That is for the whole cell of 100 sites at 500 eV, without the cores' correlation, at the one k-point (½, ½, 0).", "known_error": "It missed 5 measured barriers in oxides by 0.47 eV on average (at worst 1.16 too low). Another k-point moved its change by up to 0.24 eV in a test with a small gap, and by 0.03 or less in four others.", "barrier_eV": 0.42, "each_run_with_its_scf": ["9.6 minutes on 32 vCPUs, with 18 GiB", "9.8 minutes on 32 vCPUs, with 18 GiB"]}, {"method": "RPA+ on HSE06's orbitals", "program": "dft", "how": "HSE06's value, plus the change from HSE06 to exact exchange with random-phase correlation and a local short-range correction, evaluated once on HSE06's orbitals. That is for the whole cell of 100 sites at 500 eV, without the cores' correlation, at the one k-point (½, ½, 0).", "known_error": "It missed 5 measured barriers in oxides by 0.47 eV on average (at worst 1.16 too low). Other k-points moved its change by up to 0.05 eV in five hops in Si and Ge.", "barrier_eV": 0.43, "each_run_with_its_scf": ["17.7 minutes on 32 vCPUs, with 28 GiB", "13.3 minutes on 32 vCPUs, with 28 GiB"]}, {"method": "CCSD(T) embedded in RPA+", "program": "dft", "how": "The value in RPA+ on HSE06's orbitals, plus the change when coupled cluster with singles, doubles and perturbative triples replaces it for 50 electrons on and around 1 Ni, 4 O and 5 Al, in the same cell and at the same k-point. It keeps about 8 to 11 virtual natural orbitals for each occupied one, with an MP2 correction for more. The rest of the crystal stays in RPA+.", "known_error": "It missed 5 measured barriers in oxides by 0.46 eV on average (at worst 1.13 too low). A larger region or more virtual orbitals moved it by up to 0.03 eV in five simple closed-shell hops.", "barrier_eV": 0.38, "each_run_with_its_scf_and_rpa": ["26.9 minutes on 32 vCPUs, with 32 GiB", "30.1 minutes on 32 vCPUs, with 32 GiB"]}], "warnings_in_those_runs": {"correlation_precision": "With these settings, the correlated method runs partly below double precision."}, "structures": {"about": "r²SCAN's places in the smaller cell, in Å, of the atoms near the change, at the minimum and then at the saddle, where like atoms are paired by nearness. The saddle needn't lie beside the minimum, so the arrows needn't show a single hop, and an atom's periodic image may be nearer to the guest than the place that is shown. A star marks CCSD(T)'s region.", "unit_cell_ang": [[11.807, 0.0, 0.0], [0.0, 2.909, 0.0], [-1.365, 0.0, 5.451]], "supercell_ang": [[4.539, -7.273, 5.451], [-4.539, -7.273, -5.451], [2.729, 0.0, -10.903]], "atoms": ["Ni* 0.00 0.00 0.00 → 0.17 0.72 -0.10", "O* 1.49 -0.79 -0.59 → 1.41 -0.74 -0.63", "O* -1.49 0.79 0.61 → -1.52 0.73 0.65", "O* 1.28 2.21 -0.62 → 1.41 2.19 -0.63", "Al* -1.72 0.74 -1.23 → -1.75 0.73 -1.19", "Al* 1.70 -0.75 1.25 → 1.61 -0.69 1.16", "Al* 1.58 0.76 -1.79 → 1.69 0.73 -1.88", "Al* 1.59 2.13 1.10 → 1.61 2.14 1.16", "O* -0.35 0.75 -2.44 → -0.37 0.73 -2.43", "Al* -1.59 -0.77 1.80 → -1.57 -0.76 1.78", "O 0.34 -0.76 2.46 → 0.30 -0.74 2.41", "O -1.29 -2.22 0.64 → -1.22 -2.17 0.61", "Al -1.60 -2.14 -1.09 → -1.60 -2.17 -1.10", "O 2.60 0.74 1.46 → 2.61 0.72 1.47", "O 0.29 2.16 2.35 → 0.30 2.19 2.41", "Al -1.56 2.22 1.77 → -1.57 2.21 1.78", "O -2.61 -0.74 -1.44 → -2.60 -0.77 -1.43", "O -0.30 -2.17 -2.34 → -0.30 -2.15 -2.34", "Al 1.56 -2.23 -1.76 → 1.55 -2.20 -1.74", "O -1.22 3.63 0.60 → -1.22 3.62 0.61"]}, "run_times": ["r²SCAN single point, in the DFT code, 2 runs (101 atoms): 9 s each on 16 vCPUs (AMD EPYC).", "HSE06 single point, in the DFT code, 2 runs (101 atoms): 26 to 32 s each on 16 vCPUs (AMD EPYC).", "RPA+ single point on r²SCAN's orbitals, in the DFT code, 2 runs (101 atoms): 576 to 586 s each on 32 vCPUs (AMD EPYC).", "RPA+ single point on HSE06's orbitals, in the DFT code, 2 runs (101 atoms): 802 to 1,063 s each on 32 vCPUs (AMD EPYC, Intel Xeon).", "CCSD(T) within RPA+ single point on HSE06's orbitals, in the DFT code, 2 runs (101 atoms): 1,612 to 1,805 s each on 32 vCPUs (AMD EPYC)."]}